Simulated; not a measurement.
{"formula": "C16H14", "space_group": "P2_1", "property": "refractive index and optical absorption", "method": {"name": "r²SCAN+rVV10 by independent particles, moved to HSE06's gap, without excitons, local fields, phonons or spin–orbit coupling", "program": "dft", "known_error": "In our tests on three crystals of molecules or rare-gas atoms the refractive index was 6 to 9% too high, partly because their relaxed cells are denser than the measured ones."}, "notes": ["Local fields, which are strong in a molecule or a molecular ion, would lower the index most along its bonds, and can halve the birefringence.", "The onsets rest on HSE06's gap, which is too narrow in such crystals, and leave out excitons, which lower a real edge and so take back much of that error, or reverse it. In our two tests, that gap lay 0.3 and 0.4 eV above the measured edge of absorption.", "Coordinates of k are in the reciprocal axes of the conventional cell.", "The remaining notes are on the crystal's structure and ground state.", "In a crystal of molecules, the gap in r²SCAN+rVV10 was typically 35 to 45% narrower than by G₀W₀ in our tests."], "values": {"refractive_index_at_long_wavelengths": 1.86, "electronic_permittivity": 3.45, "refractive_index_at_589_nm": 1.93, "refractive_index_at_589_nm_by_polarisation": {"at 39° from c": 1.83, "along b": 1.92, "at 19° from a": 2.03}, "birefringence_at_long_wavelengths": 0.167, "birefringence_at_589_nm": 0.206, "abbe_number": 16, "onset_of_direct_absorption_at_1_per_μm_eV": 3.85, "onset_above_band_gap_eV": 0.0, "onset_of_direct_absorption_at_10_per_μm_eV": 4.0, "direct_absorption_at_589_nm_per_μm": 0, "efficiency_of_an_ideal_solar_cell_0.5_μm_thick_by_direct_absorption_percent": 0.2}, "structure": {"cell": {"a": 8.606, "b": 5.566, "c": 12.041, "beta": 110.83}, "sites": [["C", "2a", 0.0236, 0.0016, 0.1658], ["C", "2a", 0.0658, 0.6925, 0.904], ["C", "2a", 0.0668, 0.309, 0.8128], ["C", "2a", 0.1501, 0.0266, 0.5566], ["C", "2a", 0.1829, 0.0245, 0.4515], ["C", "2a", 0.1974, 0.8331, 0.6344], ["C", "2a", 0.2075, 0.0021, 0.2141], ["C", "2a", 0.2381, 0.6905, 0.95], ["C", "2a", 0.2397, 0.3087, 0.8578], ["C", "2a", 0.2629, 0.8291, 0.4216], ["C", "2a", 0.2776, 0.6381, 0.6061], ["C", "2a", 0.2971, 0.8284, 0.3096], ["C", "2a", 0.2964, 0.1509, 0.1722], ["C", "2a", 0.3098, 0.6354, 0.5012], ["C", "2a", 0.3264, 0.5, 0.9263], ["C", "2a", 0.4098, 0.6807, 0.2923], ["H", "2a", 0.0009, 0.8464, 0.9214], ["H", "2a", 0.0006, 0.1581, 0.7601], ["H", "2a", 0.0863, 0.1795, 0.5764], ["H", "2a", 0.1454, 0.1768, 0.3918], ["H", "2a", 0.1701, 0.8303, 0.7156], ["H", "2a", 0.2388, 0.273, 0.0991], ["H", "2a", 0.3023, 0.8409, 1.004], ["H", "2a", 0.3063, 0.1585, 0.8384], ["H", "2a", 0.3131, 0.4847, 0.6651], ["H", "2a", 0.3695, 0.4793, 0.4804], ["H", "2a", 0.4308, 0.1535, 0.2114], ["H", "2a", 0.4285, 0.68, 0.208], ["H", "2a", 0.4611, 0.5016, 0.961], ["H", "2a", 0.4855, 0.5588, 0.3601]], "relaxed_in": "r²SCAN+rVV10", "starting_structure": "a measured one from the Crystallography Open Database"}, "ground_state": {"method": "r²SCAN+rVV10", "program": "dft", "energy_above_hull_meV_per_atom": 179, "magnetic_order": "none"}, "notes_on_the_results": {"notes": ["Every transition is moved up by 0.74 eV, which makes the least direct gap 3.85 eV, as in HSE06. That is also its band gap.", "The transition across r²SCAN+rVV10's least direct gap, at a point near k = (0, 0.44, 0.29), is weak: its Kane energy 2|p|²/m is 0.34 eV, as a mean over polarisations. Several states lie at each end, and the Kane energy is summed over those at one end. The first transition at that point whose mean Kane energy is 1 eV or more lies 0.41 eV higher.", "Some polarisation reaches 1 per μm at 3.85 eV, and at 3.95 eV all of them do, a spread of 0.10 eV. The first polarisation lies along b and the last at 13° from a, 90° apart.", "Up to 11 eV, the mean ε₂, smoothed by 0.1 eV, has 5 peaks, of which the lowest in energy and the most prominent are 5.0 at 4.6 eV, 3.7 at 5.3 eV, 4.1 at 6.2 eV and 1.8 at 7.0 eV.", "The remaining notes are on the crystal's structure and ground state.", "Its volume ends 6% smaller than in the measured structure from which it began. The calculation leaves out thermal and zero-point expansion."]}, "run_times": {"this_property": ["HSE06 single point with band energies (60 atoms, 12 k-points, bands at 7 k-points): 40 s on 16 vCPUs (AMD EPYC).", "r²SCAN+rVV10 single point with independent-particle optics (60 atoms, 36 k-points, 18-point k-mesh for the optics, 215 bands, k·p interpolation between the k-points): 42 s on 16 vCPUs (Intel Xeon).", "r²SCAN+rVV10 single point with independent-particle optics (60 atoms, 36 k-points, 1 k-point for the optics, 82 empty bands): 33 s on 16 vCPUs (AMD EPYC).", "Together these used 31 vCPU-minutes."]}}